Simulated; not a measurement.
{"formula": "AgHg2GaS4", "space_group": "I-42m", "property": "self-trapping of a carrier as a small polaron", "of": {"carrier": "hole"}, "method": {"name": "r²SCAN supercell at one k-point, searched from several distortions in PBEsol, with the carrier's self-interaction avoided by taking its energy from an orbital of the distorted, neutral cell and its forces from a run with a twentieth of it", "program": "VASP 6.6.1, with our DFT code for the permittivities", "known_error": "In 34 cases in oxides and halides, of which only three were free holes, it agreed with measurement on whether a carrier traps itself."}, "notes": ["A starting distortion around a single atom was calculated for S and Ag, and for no other element.", "The values leave out spin–orbit coupling.", "The remaining notes are on the crystal's structure and ground state.", "r²SCAN puts Cu's and Ag's filled d levels too high, so such a compound's gap is typically 0.6 to 1.1 eV too narrow, and can close."], "values": {"trapping_energy_eV": 0.0}, "structure": {"cell": {"a": 5.841, "c": 11.124}, "sites": [["Ag", "2a", 0, 0, 0], ["Hg", "4d", 0, 0.5, 0.25], ["Ga", "2b", 0, 0, 0.5], ["S", "8i", 0.2304, 0.2304, 0.3856]], "relaxed_in": "r²SCAN", "starting_structure": "a calculated one, made by putting other elements into a structure from the Materials Project or the Crystallography Open Database and relaxing it with the learned potential PET-OMat"}, "ground_state": {"method": "r²SCAN", "program": "our DFT code", "energy_above_hull_meV_per_atom": 18, "magnetic_order": "none"}, "notes_on_the_results": {"notes": ["The supercell has 48 atoms, and its images lie 10.8 Å apart. In that cell, at one mean-value k-point, away from Γ, VASP relaxed four starting distortions with PBEsol, in which none bound the hole, and then the likeliest of them with r²SCAN. In r²SCAN, at that k-point, the undistorted cell's highest filled orbital is 52% on S, 39% on Ag and 9% on Hg, counting only what lies within spheres about the atoms.", "No self-trapped hole was found. From the likeliest starting structure it spread too far to count as localised in both functionals, even when the forces that it exerts on the atoms were artificially increased. So the trapping energy is given as 0. A large polaron, wider than the cell, isn't ruled out."]}, "run_times": {"this_property": ["Our DFT code, r²SCAN DFPT permittivity and Born charges with their ground state (8 atoms, 75 k-points): 8.0 min on 4 vCPUs (AMD EPYC).", "Our DFT code, r²SCAN DFPT Γ-point phonons with their ground state (8 atoms, 75 k-points): 7.8 min on 16 vCPUs (AMD EPYC).", "pydefect, finite-size charge corrections: 2 s on 4 vCPUs (Intel Xeon)."]}}